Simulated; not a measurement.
{"material": "amorphous SiO₂/largely crystalline HfO₂ with an oxide layer of 50% La and 50% Zr", "family": "dipole layers between amorphous silica and largely crystalline hafnia", "design": {"dopant": "Zr", "codopant": "La", "share": 50}, "added_cations_1e14_per_cm2": {"La": 3.63, "Zr": 3.63}, "method": "Learned potentials made this structure. NEP89 quenched the two films, and PET-MAD relaxed them, and then, with every mass set to 25 u, melted the middle of the stack at 5000 K, held it at 3200 K for 4.5 ps, cooled it to 1400 K in 9 ps and then to 100 K, and relaxed it. r²SCAN at 500 eV (PAW, Γ point, dipole correction) then relaxed it for up to 12 steps, towards 0.12 eV/Å. Atoms tagged 0 stayed where the potentials put them, and those tagged 2 moved as one body. The undoped stacks' and crystalline oxides' values were calculated beforehand in the DFT code, with the same PAW files. A threshold shift is the vacuum step of a blank, which is the same stack with a layer of HfO₂, less this stack's.", "check_against_measurements": "This method missed its check: for six elements, differences between mean shifts were 0.32 V off, where 0.25 was allowed and predicting no change gives 0.44. That supports a large change's direction, and not its size. The other quantities are unchecked. No measured shift was compared for Zr.", "limits": "There is no silicon channel, gate metal or fixed charge, and the layer was put at the interface by hand. The potentials have no explicit long-range electrostatics. PET-MAD's energies favour large dipoles more than r²SCAN's do, so it probably exaggerates differences between layers. The slab's free faces can set its gap. The melt's height is fixed by an assumed volume for each oxide, which the added thickness mostly repeats.", "note": "This is one small glass. Its step scatters from glass to glass by 0.6 to 1.2 V, depending on the layer, so only the mean of many is a prediction. A state's shares are as the DFT code divides it among the atoms, and another division would give other shares.", "zero_of_the_shifts": "The blank only adds HfO₂ to HfO₂, which should shift nothing, yet its vacuum step lies 0.26 ± 0.05 V from that of the stack with no layer, for an unknown cause. So the zero of these shifts is unsure by about that much, and those from the blank were mostly more negative than the measured ones.", "threshold_shift_of_all_cells_V": {"mean": -0.437, "standard_error": 0.067, "cells": 128, "mean_from_the_stack_with_no_layer": -0.173}, "r2SCAN": {"vacuum_step_hafnia_less_silica_eV": -0.086, "slab_gap_eV": 3.835, "highest_filled_state_shares": {"O": 0.95, "Si": 0.0, "Hf": 0.05, "La": 0.0, "Zr": 0.0}, "lowest_empty_state_shares": {"O": 0.53, "Si": 0.04, "Hf": 0.14, "La": 0.23, "Zr": 0.06}, "threshold_shift_V": -1.558, "largest_force_left_eV_per_angstrom": 0.112, "dopants": {"La": {"effective_coordination_number": 4.89, "oxygen_bond_angstrom": 2.42, "share_of_its_oxygens_on_Si": 0.21, "share_of_its_oxygens_on_Hf": 0.68}, "Zr": {"effective_coordination_number": 5.41, "oxygen_bond_angstrom": 2.085, "share_of_its_oxygens_on_Si": 0.1, "share_of_its_oxygens_on_Hf": 0.81}}, "Si_O_Si_bridges": 46, "oxygens_on_one_Si": 4, "O_O_bonds": 0}, "structure_from_the_learned_potentials": {"cell_angstrom": [10.5, 10.5, 29.0], "elements": "O Si Si O O Si Si O O Si O O Si O O O O O Si O O O O O O O O O Si O O Si O O O Si Si O O O Si O O O Si O O Si O O Si Si Si O Si O O O O Si O O Si Si Si O Si Si O O O O O O Hf O Hf Hf O O O O Hf Hf O Hf O O O O O O Hf Hf O O Hf Hf O O Hf O O Hf Hf O O O O Hf Hf O O Hf O O Hf O O O O O Hf O O Hf O Hf O Hf O O O O Hf O O O Hf O O O O Hf O O O O O La O Zr La O O O O O Zr La La O Zr O O Zr", "tags": "0111010000010110100011110101010100000000111101111010001110010101110110011122112221212211122212112211221222211112112111221212121112222212112211211111111111111111111111", "positions_angstrom": [[0.079, 10.281, 7.474], [8.716, 3.723, 11.018], [6.69, 5.642, 10.488], [1.045, 3.699, 9.636], [1.404, 2.57, 7.271], [6.794, 3.272, 8.887], [5.028, 10.358, 6.839], [2.867, 2.865, 5.16], [10.083, 4.404, 7.494], [9.795, 4.608, 5.883], [2.537, 8.238, 8.243], [8.288, 3.234, 9.536], [1.362, 2.436, 5.649], [8.892, 8.304, 11.484], [4.53, 0.342, 10.873], [9.0, 10.304, 5.315], [7.5, 6.898, 9.892], [5.268, 10.115, 8.418], [1.043, 3.939, 8.07], [8.203, 4.44, 5.532], [8.675, 9.148, 8.987], [5.456, 6.132, 11.412], [1.275, 1.815, 11.562], [0.663, 8.772, 10.087], [4.459, 1.349, 6.535], [10.383, 10.318, 12.102], [0.972, 0.906, 5.259], [4.319, 8.243, 10.227], [0.024, 10.211, 5.837], [1.767, 4.445, 11.921], [4.045, 9.175, 6.306], [4.976, 1.929, 10.974], [6.815, 3.069, 7.315], [0.403, 8.743, 5.316], [2.076, 5.134, 7.676], [9.358, 0.05, 8.527], [3.682, 5.298, 7.898], [0.218, 3.483, 5.122], [10.279, 6.094, 5.433], [7.656, 1.917, 5.196], [4.025, 6.732, 10.791], [6.001, 6.962, 15.631], [7.435, 4.617, 11.555], [3.605, 2.841, 10.91], [0.621, 7.326, 6.056], [3.766, 5.708, 9.511], [5.733, 2.36, 12.304], [5.134, 9.626, 9.973], [6.624, 9.333, 10.559], [2.228, 7.192, 5.845], [10.477, 8.754, 11.591], [4.264, 2.882, 6.006], [7.805, 0.562, 6.06], [8.265, 0.832, 7.606], [10.297, 1.237, 11.306], [5.837, 2.206, 9.616], [6.256, 4.778, 9.202], [6.435, 10.212, 6.056], [4.238, 3.925, 7.264], [0.863, 4.958, 10.64], [4.31, 6.599, 7.144], [1.159, 6.348, 9.897], [3.308, 7.849, 6.854], [2.404, 2.878, 12.007], [1.142, 7.702, 8.945], [9.899, 0.908, 9.772], [7.058, 3.302, 5.744], [7.904, 8.434, 10.207], [3.059, 6.714, 12.054], [5.545, 3.432, 5.127], [0.199, 7.421, 7.64], [9.244, 2.403, 11.796], [10.213, 4.349, 19.61], [9.641, 7.332, 20.2], [4.296, 3.786, 22.352], [0.414, 3.789, 23.826], [0.602, 8.813, 19.775], [8.678, 7.198, 18.391], [5.711, 5.541, 21.869], [3.181, 5.536, 22.064], [2.856, 0.285, 23.875], [0.0, 5.074, 13.92], [6.959, 2.035, 23.452], [1.199, 5.795, 19.779], [8.433, 5.537, 22.064], [6.96, 9.035, 23.453], [9.815, 4.917, 11.058], [4.742, 7.352, 20.098], [4.864, 9.504, 17.818], [8.105, 7.285, 23.876], [5.664, 3.789, 23.824], [5.708, 2.039, 21.867], [3.223, 0.697, 18.378], [1.71, 9.034, 23.454], [7.654, 4.886, 14.567], [7.988, 2.308, 19.145], [1.71, 5.535, 23.455], [4.297, 7.287, 22.354], [9.821, 10.465, 20.182], [5.154, 10.223, 14.976], [1.71, 2.035, 23.452], [0.414, 0.289, 23.826], [0.831, 10.158, 15.61], [9.547, 3.786, 22.352], [9.546, 7.288, 22.353], [0.414, 7.291, 23.828], [0.459, 2.04, 21.869], [8.281, 3.769, 16.888], [2.191, 2.278, 18.515], [9.433, 3.876, 15.126], [4.972, 5.487, 19.328], [3.182, 9.035, 22.064], [2.9, 5.172, 18.98], [9.69, 3.11, 18.166], [8.105, 0.285, 23.875], [8.699, 9.235, 14.766], [6.145, 2.07, 19.839], [4.305, 0.277, 20.144], [2.855, 7.283, 23.877], [3.182, 2.038, 22.063], [1.886, 7.486, 20.464], [8.432, 9.037, 22.064], [1.148, 8.432, 16.688], [2.856, 3.785, 23.878], [8.632, 6.471, 16.539], [9.546, 0.287, 22.351], [4.958, 4.956, 17.392], [5.678, 1.303, 16.248], [6.899, 0.206, 20.064], [4.295, 0.287, 22.351], [5.664, 0.29, 23.825], [0.461, 5.541, 21.87], [8.432, 2.037, 22.062], [5.663, 7.29, 23.828], [4.97, 8.588, 16.064], [0.46, 9.04, 21.868], [3.045, 8.541, 15.784], [9.863, 1.191, 17.586], [6.961, 5.535, 23.454], [5.711, 9.039, 21.869], [5.7, 3.093, 15.481], [4.951, 3.72, 20.208], [8.106, 3.785, 23.877], [5.615, 9.138, 19.711], [0.377, 3.782, 16.594], [3.465, 1.248, 16.325], [2.942, 2.498, 13.465], [0.637, 7.006, 18.181], [7.004, 5.919, 18.604], [8.967, 7.134, 14.258], [9.739, 9.021, 17.801], [1.762, 6.126, 13.694], [2.836, 3.812, 16.9], [3.16, 5.138, 14.623], [0.574, 7.766, 12.678], [0.812, 7.158, 15.234], [7.352, 8.665, 18.711], [5.157, 1.802, 18.124], [9.35, 0.324, 15.675], [2.725, 0.283, 14.443], [5.316, 4.211, 13.552], [7.463, 0.502, 16.721], [6.825, 5.263, 16.549], [1.923, 9.612, 18.384], [9.417, 1.99, 14.614], [8.48, 0.101, 18.722]]}, "structure_after_r2SCAN": {"cell_angstrom": [10.5, 10.5, 29.0], "elements": "O Si Si O O Si Si O O Si O O Si O O O O O Si O O O O O O O O O Si O O Si O O O Si Si O O O Si O O O Si O O Si O O Si Si Si O Si O O O O Si O O Si Si Si O Si Si O O O O O O Hf O Hf Hf O O O O Hf Hf O Hf O O O O O O Hf Hf O O Hf Hf O O Hf O O Hf Hf O O O O Hf Hf O O Hf O O Hf O O O O O Hf O O Hf O Hf O Hf O O O O Hf O O O Hf O O O O Hf O O O O O La O Zr La O O O O O Zr La La O Zr O O Zr", "tags": "0111010000010110100011110101010100000000111101111010001110010101110110011122112221212211122212112211221222211112112111221212121112222212112211211111111111111111111111", "positions_angstrom": [[0.079, 10.281, 7.474], [8.783, 3.758, 10.997], [6.753, 5.663, 10.444], [1.04, 3.73, 9.63], [1.404, 2.57, 7.271], [6.855, 3.288, 8.884], [5.028, 10.358, 6.839], [2.867, 2.865, 5.16], [10.083, 4.404, 7.494], [9.795, 4.608, 5.883], [2.537, 8.238, 8.243], [8.362, 3.302, 9.498], [1.362, 2.436, 5.649], [8.96, 8.358, 11.479], [4.604, 0.35, 10.89], [9.0, 10.304, 5.315], [7.579, 6.913, 9.872], [5.268, 10.115, 8.418], [1.043, 3.939, 8.07], [8.203, 4.44, 5.532], [8.687, 9.145, 8.962], [5.524, 6.166, 11.359], [1.306, 1.907, 11.479], [0.68, 8.83, 10.037], [4.459, 1.349, 6.535], [10.449, 10.379, 12.059], [0.972, 0.906, 5.259], [4.397, 8.254, 10.14], [0.024, 10.211, 5.837], [1.925, 4.505, 11.839], [4.045, 9.175, 6.306], [5.042, 1.946, 10.959], [6.815, 3.069, 7.315], [0.403, 8.743, 5.316], [2.076, 5.134, 7.676], [9.358, 0.05, 8.527], [3.682, 5.298, 7.898], [0.218, 3.483, 5.122], [10.279, 6.094, 5.433], [7.656, 1.917, 5.196], [4.103, 6.765, 10.731], [6.574, 7.173, 15.486], [7.487, 4.643, 11.517], [3.663, 2.818, 10.81], [0.621, 7.326, 6.056], [3.796, 5.706, 9.499], [5.785, 2.394, 12.286], [5.195, 9.645, 9.972], [6.677, 9.343, 10.566], [2.228, 7.192, 5.845], [10.549, 8.822, 11.562], [4.264, 2.882, 6.006], [7.805, 0.562, 6.06], [8.265, 0.832, 7.606], [10.342, 1.289, 11.276], [5.94, 2.195, 9.618], [6.297, 4.793, 9.172], [6.435, 10.212, 6.056], [4.238, 3.925, 7.264], [0.923, 4.994, 10.644], [4.31, 6.599, 7.144], [1.188, 6.386, 9.895], [3.308, 7.849, 6.854], [2.483, 2.922, 11.928], [1.144, 7.722, 8.94], [9.898, 0.934, 9.751], [7.058, 3.302, 5.744], [7.959, 8.449, 10.214], [3.158, 6.854, 11.991], [5.545, 3.432, 5.127], [0.199, 7.421, 7.64], [9.256, 2.422, 11.767], [10.78, 4.576, 19.514], [10.239, 7.563, 20.09], [4.915, 4.04, 22.238], [1.033, 4.043, 23.712], [1.176, 9.053, 19.674], [9.21, 7.408, 18.324], [6.33, 5.795, 21.755], [3.801, 5.79, 21.95], [3.475, 0.538, 23.761], [0.314, 5.24, 13.836], [7.579, 2.289, 23.338], [1.76, 6.035, 19.688], [9.052, 5.79, 21.95], [7.58, 9.288, 23.338], [9.883, 4.941, 11.095], [5.303, 7.602, 19.989], [5.442, 9.742, 17.676], [8.724, 7.538, 23.762], [6.284, 4.043, 23.71], [6.328, 2.293, 21.753], [3.714, 0.937, 18.32], [2.33, 9.287, 23.34], [8.055, 5.0, 14.525], [8.57, 2.54, 19.054], [2.33, 5.789, 23.341], [4.916, 7.54, 22.239], [10.405, 10.707, 20.063], [5.627, 10.351, 14.876], [2.329, 2.289, 23.338], [1.034, 0.542, 23.712], [1.296, 10.287, 15.438], [10.167, 4.04, 22.238], [10.166, 7.541, 22.238], [1.033, 7.544, 23.714], [1.079, 2.294, 21.755], [8.798, 3.98, 16.853], [2.642, 2.499, 18.438], [9.861, 4.007, 15.065], [5.521, 5.74, 19.233], [3.802, 9.289, 21.95], [3.451, 5.412, 18.869], [10.276, 3.307, 18.085], [8.725, 0.538, 23.761], [9.05, 9.45, 14.694], [6.723, 2.329, 19.723], [4.835, 0.487, 20.04], [3.474, 7.536, 23.763], [3.801, 2.291, 21.949], [2.47, 7.734, 20.324], [9.051, 9.29, 21.95], [1.643, 8.616, 16.589], [3.476, 4.039, 23.764], [9.123, 6.681, 16.473], [10.165, 0.54, 22.237], [5.484, 5.216, 17.277], [6.146, 1.394, 16.214], [7.433, 0.461, 19.934], [4.915, 0.54, 22.237], [6.283, 0.544, 23.711], [1.081, 5.794, 21.756], [9.052, 2.291, 21.948], [6.283, 7.543, 23.714], [5.469, 8.733, 15.972], [1.08, 9.293, 21.754], [3.544, 8.636, 15.721], [10.388, 1.392, 17.452], [7.58, 5.789, 23.34], [6.33, 9.293, 21.755], [6.058, 3.155, 15.393], [5.535, 3.973, 20.091], [8.726, 4.039, 23.763], [6.164, 9.384, 19.609], [0.877, 3.978, 16.467], [3.939, 1.388, 16.286], [3.029, 2.545, 13.375], [1.175, 7.204, 18.066], [7.532, 6.147, 18.544], [9.241, 7.324, 14.216], [10.256, 9.224, 17.672], [2.04, 6.252, 13.669], [3.358, 4.02, 16.831], [3.519, 5.241, 14.52], [0.695, 7.836, 12.607], [1.216, 7.361, 15.141], [7.912, 8.879, 18.668], [5.646, 2.035, 18.051], [9.829, 0.487, 15.58], [3.237, 0.409, 14.366], [5.616, 4.303, 13.554], [7.968, 0.7, 16.67], [7.357, 5.475, 16.495], [2.452, 9.836, 18.246], [9.848, 2.142, 14.5], [9.033, 0.319, 18.632]]}, "run_times": ["melt and quench of 2 cells with the learned potential PET-MAD, 64 runs (166 atoms): 2,901 to 5,282 s each on 4 vCPUs (AMD EPYC, Intel Xeon).", "r²SCAN relaxation, 128 runs (166 atoms): 140 to 1,942 s each on 16 vCPUs (AMD EPYC, Intel Xeon).", "HSE06 single point, 4 runs (166 atoms): 425 to 568 s each on 16 vCPUs (AMD EPYC)."]}